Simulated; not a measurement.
{"formula": "AgIn2PSe2", "space_group": "I-4m2", "property": "lattice thermal conductivity", "of": {"temperature_K": 300}, "method": {"name": "the phonons' Boltzmann equation with three-phonon, four-phonon and isotope scattering, and wave-like tunnelling between branches, on forces from r²SCAN+rVV10", "program": "The DFT code, phono3py 4.13 and FourPhonon 1.3, with our own scripts for the force constants", "known_error": "In our test of r²SCAN near 300 K on 7 crystals with such strongly damped phonons, it was typically a factor of 1.4 from the measured value, and mostly too low."}, "notes": ["The crystal is taken as perfectly ordered, and any mixing of its elements on one kind of site, as in a solid solution, would usually lower the conductivity, and greatly if their masses differ widely.", "The conductivity is a mean over directions, for the perfect lattice as it is at 0 K, whether or not that survives to this temperature.", "The force constants were fitted to the forces in 156 randomly displaced supercells, with Born charges found by perturbation theory with r²SCAN.", "The strongest bonds set the cubic forces' share, which says little of a loosely held atom.", "The carriers' medians are weighted by the heat that each mode carries, and that of the free path needn't be the product of the other two. These medians follow whichever modes still carry the heat, so more scattering can raise them.", "The carriers' speed along a direction is only its part that way, and the figures that name no direction are of the mean.", "Branches are counted from the lowest at each wavevector.", "The phonons' mesh has 1,734 wavevectors, and a listed mode's share of the heat is that of all its equivalent wavevectors together. The modes nearest Γ also stand for the longer waves that the mesh misses, so their shares, and those of the lowest frequencies, depend on the mesh. The four-phonon rates are sampled at random, so the lifetime and share of a mode that is scattered mostly that way can be far off.", "Tunnelling between branches is in the conductivity, and is left out of the shares of the heat and of the medians.", "The grains' walls are taken to scatter every phonon. The values by axis within one grain have the bulk crystal's tunnelling.", "Wavevectors q are in the reciprocal axes of the conventional cell.", "The remaining notes are on the crystal's structure and ground state.", "r²SCAN+rVV10 puts Cu's and Ag's filled d levels too high, so such a compound's gap is typically 0.6 to 1.1 eV too narrow, and can close."], "caution": "Some of these results are doubtful; see the notes after them.", "structure": {"cell": {"a": 4.18, "c": 18.456}, "sites": [["Ag", "2a", 0, 0, 0], ["In", "4e", 0, 0, 0.3289], ["P", "2c", 0, 0.5, 0.25], ["Se", "4f", 0, 0.5, 0.5865]], "relaxed_in": "r²SCAN+rVV10", "starting_structure": "a calculated one, made by putting other elements into a structure from the Materials Project or the Crystallography Open Database and relaxing it with the learned potential PET-OMat"}, "values": {"conductivity_W_per_m_K": 1.3, "conductivity_by_axis_W_per_m_K": {"a": 1.6, "b": 1.6, "c": 0.56}, "isotopically_pure_conductivity_W_per_m_K": 1.3, "conductivity_in_100_nm_grains_W_per_m_K": 1.1, "conductivity_by_axis_within_one_100_nm_grain_W_per_m_K": {"a": 1.4, "b": 1.4, "c": 0.45}, "frequency_below_which_heat_is_carried_in_100_nm_grains_cm-1": {"50%": 56, "90%": 143}, "percent_of_heat_by_the_lowest_three_branches_in_100_nm_grains": 31, "lattice_thermal_diffusivity_mm2_per_s": 0.88, "isochoric_heat_capacity_MJ_per_m3_K": 1.45, "heat_carriers": {"median_free_path_nm": 8.0, "median_speed_km_per_s": 1.3, "median_lifetime_ps": 5.9, "percent_of_heat_capacity_that_carries_half_the_heat": 4.1}, "heat_carriers_along_the_best_direction": {"median_speed_km_per_s": 1.2, "median_lifetime_ps": 5.7, "percent_of_heat_capacity_that_carries_half_the_heat": 2.4}, "heat_carriers_along_the_worst_direction": {"median_speed_km_per_s": 1.2, "median_lifetime_ps": 7.6, "percent_of_heat_capacity_that_carries_half_the_heat": 0.22}, "frequency_below_which_heat_is_carried_cm-1": {"50%": 49, "90%": 124}, "percent_of_heat_by_frequency_cm-1": {"0 to 25": 27, "25 to 50": 24, "50 to 75": 27, "75 to 100": 9, "100 to 125": 3, "125 to 150": 2, "150 to 175": 1, "175 to 200": 1, "200 to 225": 1, "over 225": 4}, "percent_of_heat_by_branch": {"1": 13, "2": 17, "3": 10, "4": 13, "5": 14, "6": 9, "7 to 18": 24}, "modes_that_carry_the_most_heat": [{"branch": 1, "at": "q = (1/17, 0, 0)", "equivalent_wavevectors": 4, "frequency_cm-1": 6, "speed_km_per_s": 1.3, "lifetime_ps": 390, "percent_of_heat": 5.7}, {"branch": 2, "at": "q = (1/17, 0, 0)", "equivalent_wavevectors": 4, "frequency_cm-1": 9, "speed_km_per_s": 1.9, "lifetime_ps": 120, "percent_of_heat": 3.8}, {"branch": 2, "at": "q = (1/17, 0, 1/3)", "equivalent_wavevectors": 8, "frequency_cm-1": 13, "speed_km_per_s": 1.6, "lifetime_ps": 40, "percent_of_heat": 1.8}, {"branch": 5, "at": "q = (1/17, 1/17, 1/3)", "equivalent_wavevectors": 8, "frequency_cm-1": 36, "speed_km_per_s": 2.9, "lifetime_ps": 12, "percent_of_heat": 1.5}, {"branch": 1, "at": "q = (1/17, 0, 1/3)", "equivalent_wavevectors": 8, "frequency_cm-1": 12, "speed_km_per_s": 1.3, "lifetime_ps": 45, "percent_of_heat": 1.4}, {"branch": 3, "at": "q = (1/17, 0, 0)", "equivalent_wavevectors": 4, "frequency_cm-1": 18, "speed_km_per_s": 3.4, "lifetime_ps": 14, "percent_of_heat": 1.3}, {"branch": 1, "at": "q = (1/17, 1/17, 1/3)", "equivalent_wavevectors": 8, "frequency_cm-1": 12, "speed_km_per_s": 1.2, "lifetime_ps": 52, "percent_of_heat": 1.2}, {"branch": 2, "at": "q = (2/17, 1/17, 0)", "equivalent_wavevectors": 8, "frequency_cm-1": 18, "speed_km_per_s": 1.7, "lifetime_ps": 33, "percent_of_heat": 1.1}], "heat_capacity_weighted_anharmonic_linewidth_percent_of_frequency": 4.9, "that_linewidth_without_four_phonon_scattering_percent": 3.0, "cubic_forces_at_classical_thermal_displacements_percent_of_harmonic": 21, "four_phonon_percent_of_heat_carrying_phonons_scattering": 39, "tunnelling_percent_of_conductivity": 8}, "ground_state": {"method": "r²SCAN+rVV10", "program": "dft", "energy_above_hull_meV_per_atom": 16, "magnetic_order": "none"}, "notes_on_the_results": {"notes": ["The conductivity would be 79% higher without four-phonon scattering, and 1% lower in the relaxation-time approximation. The rise without four-phonon scattering is more than those collisions' share suggests, partly since it rests on modes with little other scattering, which are sampled coarsely.", "Our own correction for the longest sound waves, which phono3py's mesh samples poorly, gives 7% of the conductivity.", "Tunnelling isn't calculated again for the mean values without four-phonon scattering, with one isotope of each element and in grains, but is held at 0.10 W/(m K).", "By the fitted force constants, the lowest optical mode at Γ is 27 cm⁻¹, moving the atoms mostly perpendicular to c, with 50% of its kinetic energy on Ag, 24% on In and 23% on Se; and the lowest mode of the waves that double the cell, at the zone-boundary point q = (0, 0, 1), is 20 cm⁻¹, moving the atoms mostly perpendicular to c, with 51% of its kinetic energy on Ag, 28% on Se and 19% on In. Under 40 cm⁻¹ the fit can be off by tens of cm⁻¹, and can hide a weak instability.", "At 300 K its phonons are strongly damped. Heat then also shifts their frequencies, which is left out, and can change the value by a third or more.", "The fitted force constants give no imaginary phonon.", "Its harmonic spectrum, by frozen waves, leaves it unsettled whether any mode is imaginary."]}, "run_times": {"this_property": ["Drawing of randomly displaced supercells: 1 s on 4 vCPUs (AMD EPYC).", "r²SCAN+rVV10 single point, 160 runs: from 10 s (18 atoms, 45 k-points) to 47 s (30 atoms, 4×4×4 k-mesh) on 16 vCPUs (AMD EPYC), summing to 55 min.", "r²SCAN DFPT permittivity and Born charges with their ground state (6 atoms, 243 k-points, further k-points of its own for the field's response): 28 s on 16 vCPUs (AMD EPYC).", "phono3py and FourPhonon, phonon Boltzmann transport with three-phonon scattering and randomly sampled four-phonon processes, after a fit of force constants to given forces (6 atoms, 1,734 three-phonon q-points): 3.1 min on 16 vCPUs (AMD EPYC).", "Together these used 16 vCPU-hours."]}}